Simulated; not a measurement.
{"formula": "RbMgAcCl6", "space_group": "P-31c", "property": "relaxed structure and formation energy", "method": {"name": "r²SCAN+rVV10", "program": "dft", "known_error": "On compounds with a large volume per atom in our tests, it missed measured formation enthalpies by 0.06 eV per atom and volumes by 1.7% on average."}, "notes": ["A learned potential took the relaxation's first steps, and DFT finished it. No distortion of lower symmetry was looked for, except any that an order of spins or orbitals brings, so the crystal may be unstable against one.", "The values with spin–orbit coupling rest on a further run, with no atom moved. All the others leave it out.", "The hull is built from a list of measured and predicted phases of these elements, in the same method. Most of those were relaxed by a learned potential and then loosely by DFT, which in a few left the potential's cell as it was.", "The formation energy is relative to bcc Rb, hcp Mg, fcc Ac and Cl₂ molecules.", "Our list of phases has no other structure of this formula, so none was compared.", "Actinium has no stable isotope, so this crystal is radioactive.", "The gap of a halide in r²SCAN+rVV10 is typically 25 to 35% too narrow, by our tests."], "structure": {"cell": {"a": 7.126, "c": 13.307}, "sites": [["Rb", "2b", 0, 0, 0], ["Mg", "2c", "1/3", "2/3", 0.25], ["Ac", "2d", "2/3", "1/3", 0.25], ["Cl", "12i", 0.039, 0.3902, 0.1386]], "relaxed_in": "r²SCAN+rVV10", "before_relaxation": {"source": "a calculated one from the Alexandria database", "space_group": "P-31c", "cell": {"a": 7.175, "c": 14.187}, "sites": [["Rb", "2b", 0, 0, 0], ["Mg", "2c", "1/3", "2/3", 0.25], ["Ac", "2d", "2/3", "1/3", 0.25], ["Cl", "12i", 0.0364, 0.3885, 0.1447]]}}, "values": {"formation_energy_eV_per_atom": -2.488, "energy_above_hull_meV_per_atom": 110, "cohesive_energy_eV_per_atom": 4.08, "band_gap_eV": 5.8, "gap_is_direct": true, "least_direct_gap_eV": 5.8, "density_g_per_cm3": 3.12, "volume_Å3_per_atom": 32.51, "magnetic_order": "none", "formation_energy_with_spin_orbit_eV_per_atom": -2.486, "band_gap_with_spin_orbit_eV": 5.76, "least_direct_gap_with_spin_orbit_eV": 5.76, "dimensions_of_bonding": 3, "is_polar": false, "nearest_neighbours_Å": {"Mg–Cl": 2.52, "Ac–Cl": 2.89, "Rb–Cl": 3.23}, "neighbours": {"Rb": "6 Cl at 3.23 Å [RbCl₆ octahedron]", "Mg": "6 Cl at 2.52 Å [MgCl₆ octahedron, angles 88 to 95°]", "Ac": "6 Cl at 2.89 Å [AcCl₆ octahedron, angles 74 to 96°]", "Cl": "1 Mg at 2.52 Å, 1 Ac at 2.89 Å and 1 Rb at 3.23 Å"}, "lowest_mixture_of_other_formulas": [{"formula": "RbMgCl3", "space_group": "P6_3/mmc", "share_of_atoms": 0.556, "formation_energy_eV_per_atom": -2.307, "structure_is_from": "the Materials Project"}, {"formula": "AcCl3", "space_group": "P6_3/m", "share_of_atoms": 0.444, "formation_energy_eV_per_atom": -2.962, "structure_is_from": "the Materials Project"}], "energy_above_that_mixture_meV_per_atom": 110}, "notes_on_the_results": {"notes": ["Through its 6 Cl, Mg shares edges with 3 Ac. Through its 6 Cl, Ac shares edges with 3 Mg. That count leaves out Rb.", "No moments survive from a start with parallel spins.", "The band gap is direct, at Γ."]}, "run_times": {"relaxation_and_ground_state": ["The learned potential PET-MAD, first guess at the structure, which DFT may not use (18 atoms): 10 s on 4 vCPUs (AMD EPYC).", "r²SCAN+rVV10 single point, 2 runs (18 atoms): 9 s (75 k-points) and 17 s (32 k-points, spin-polarised) on 16 vCPUs (AMD EPYC).", "r²SCAN+rVV10 single point (18 atoms, 12 k-points): 18 s on 4 vCPUs (AMD EPYC).", "r²SCAN+rVV10 relaxation, 2 runs (18 atoms, 32 k-points): 14 s (2 steps) and 58 s (7 steps) on 16 vCPUs (AMD EPYC).", "r²SCAN+rVV10 single point with band energies, 2 runs (18 atoms, 32 k-points, bands at 24 k-points): 10 to 19 s each on 16 vCPUs.", "r²SCAN+rVV10+SOC single point with band energies (18 atoms, 12 k-points, bands at 7 k-points): 39 s on 16 vCPUs (AMD EPYC).", "Together these used 46 vCPU-minutes."]}}